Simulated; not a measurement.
{"formula": "CsRb2BiBr6", "space_group": "P2_1/c", "property": "relaxed structure and formation energy", "method": {"name": "r²SCAN+rVV10", "program": "dft"}, "notes": ["A learned potential took the relaxation's first steps, and DFT finished it. No distortion of lower symmetry was looked for, except any that an order of spins or orbitals brings, so the crystal may be unstable against one.", "The values with spin–orbit coupling rest on a further run, with no atom moved. All the others leave it out. In our tests on four compounds of Pb, formation energies lay 0.12 eV per atom below measured enthalpies on average without the coupling, and 0.03 below with it.", "The hull is built from a list of measured and predicted phases of these elements, in the same method. Most of those were relaxed by a learned potential and then loosely by DFT, which in a few left the potential's cell as it was.", "Without spin–orbit coupling, which lowers free atoms of Tl, Pb, Bi and Po, the cohesive energy is too high.", "A label such as Br1 counts that element's sites, in the structure's order.", "The formation energy is relative to bcc Cs, bcc Rb, rhombohedral Bi and solid Br₂.", "Our list of phases has no other structure of this formula, so none was compared.", "Without spin–orbit coupling, the gap in r²SCAN+rVV10 of a compound of Pb, Bi or Po can be far wider than the real one, as it is in PbTe and Bi₂Te₃.", "With spin–orbit coupling a gap in r²SCAN+rVV10 is usually too narrow, so it needn't be nearer the real one than the gap without."], "structure": {"cell": {"a": 7.993, "b": 8.932, "c": 13.145, "beta": 121.71}, "sites": [["Cs", "2a", 0, 0, 0], ["Rb", "4e", 0.2, 0.088, 0.7387], ["Bi", "2d", 0.5, 0, 0.5], ["Br", "4e", 0.1551, 0.1619, 0.4482], ["Br", "4e", 0.2637, 0.7333, 0.4051], ["Br", "4e", 0.4345, 0.0836, 0.2718]], "relaxed_in": "r²SCAN+rVV10", "before_relaxation": {"source": "a calculated one from the Alexandria database", "space_group": "P2_1/c", "cell": {"a": 8.301, "b": 8.893, "c": 14.495, "beta": 124.55}, "sites": [["Cs", "2a", 0, 0, 0], ["Rb", "4e", 0.2152, 0.0793, 0.7464], ["Bi", "2d", 0.5, 0, 0.5], ["Br", "4e", 0.1577, 0.1714, 0.4369], ["Br", "4e", 0.261, 0.7302, 0.4163], ["Br", "4e", 0.4223, 0.0637, 0.2822]]}}, "values": {"formation_energy_eV_per_atom": -1.555, "energy_above_hull_meV_per_atom": 38, "cohesive_energy_eV_per_atom": 2.94, "band_gap_eV": 3.95, "gap_is_direct": true, "least_direct_gap_eV": 3.95, "density_g_per_cm3": 4.13, "volume_Å3_per_atom": 39.92, "magnetic_order": "none", "formation_energy_with_spin_orbit_eV_per_atom": -1.515, "band_gap_with_spin_orbit_eV": 2.87, "least_direct_gap_with_spin_orbit_eV": 2.87, "dimensions_of_bonding": 3, "is_polar": false, "nearest_neighbours_Å": {"Bi–Br": 2.86, "Rb–Br": 3.37, "Cs–Br": 3.46}, "neighbours": {"Cs": "6 Br (2 at 3.46, 2 at 3.51 and 2 at 3.62 Å) [CsBr₆ octahedron, angles 76 to 104°]", "Rb": "7 Br at 3.37 to 3.71 Å", "Bi": "6 Br (4 at 2.86 and 2 at 2.88 Å) [BiBr₆ octahedron]", "Br1": "1 Bi at 2.86 Å, 3 Rb (1 at 3.43, 1 at 3.70 and 1 at 3.71 Å) and 1 Cs at 3.46 Å", "Br2": "1 Bi at 2.88 Å, 2 Rb at 3.48 and 3.53 Å and 1 Cs at 3.62 Å", "Br3": "1 Bi at 2.86 Å, 2 Rb at 3.37 and 3.38 Å and 1 Cs at 3.51 Å"}, "lowest_mixture_of_other_formulas": [{"formula": "Rb3BiBr6", "space_group": "Pnma", "share_of_atoms": 0.667, "formation_energy_eV_per_atom": -1.574, "structure_is_from": "the Materials Project"}, {"formula": "Cs3BiBr6", "space_group": "P4_2/m", "share_of_atoms": 0.333, "formation_energy_eV_per_atom": -1.632, "structure_is_from": "OQMD"}], "energy_above_that_mixture_meV_per_atom": 38}, "notes_on_the_results": {"notes": ["No moments survive from a start with parallel spins.", "The band gap is direct, at the zone-boundary point k = (0.5, 0, 0). Here k is in the reciprocal axes of the conventional cell."], "on_the_method": {"known_error": "On compounds with a large volume per atom in our tests, it missed measured formation enthalpies by 0.06 eV per atom and volumes by 1.7% on average. Its competing phases and elements may have used any of our builds. Put on one zero, their energies agreed within 0.13 meV per atom in nine of ten, but about one magnetic run in fifty ended in another state."}}, "run_times": {"relaxation_and_ground_state": ["The learned potential PET-MAD, first guess at the structure, which DFT may not use (20 atoms): 13 s on 4 vCPUs (AMD EPYC).", "r²SCAN+rVV10 single point (20 atoms, 12 k-points, spin-polarised): 11 s on 16 vCPUs (Intel Xeon).", "r²SCAN+rVV10 single point (20 atoms, 12 k-points): 8 s on 4 vCPUs (AMD EPYC).", "r²SCAN+rVV10 relaxation, 3 runs (20 atoms): from 11 s (12 k-points, 2 steps) to 33 s (12 k-points, 6 steps) on 16 vCPUs (Intel Xeon), summing to 60 s.", "r²SCAN+rVV10 single point with band energies, 2 runs (20 atoms, 12 k-points): 13 s (bands at 60 k-points) and 17 s (bands at 22 k-points) on 16 vCPUs.", "r²SCAN+rVV10+SOC single point with band energies, 2 runs (20 atoms, 12 k-points): 21 s (with a search for the band edges over many further k-points) and 31 s (bands at 11 k-points) on 16 vCPUs (Intel Xeon).", "Together these used 42 vCPU-minutes."]}}